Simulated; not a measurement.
{"formula": "Mg2Ru5SiB2", "space_group": "P4/mbm", "property": "electric field gradients and quadrupole couplings", "method": {"name": "r²SCAN", "program": "dft", "known_error": "In our tests on 74 crystals, none a known magnet or with a U, 83 quadrupole couplings lay typically 10% from the measured ones, but small ones can be far off, and in four salts with nearly degenerate d orbitals Fe's Mössbauer splittings were mostly 1.6 to 3 times too large."}, "notes": ["The gradients are for atoms at rest. Vzz is the tensor's principal value of largest size. A coupling is the size of eQVzz/h, for the isotope's tabulated quadrupole moment Q (Stone, IAEA, INDC(NDS)-0833, 2021). A site's number counts its element's sites in the structure's order.", "The gradients are those of the magnetic state, whose order, uneven filling of the orbitals or slight distortion can give a site a gradient or an asymmetry that the structure's symmetry forbids. Where it makes a site's atoms differ, the largest is given. An NQR line leaves out the hyperfine field of that order, which would split it."], "caution": "Some of these results are doubtful; see the notes after them.", "values": {"sites": {"Mg": {"Vzz_1e21_V_per_m2": -0.61, "asymmetry": 0.75, "isotope": "25Mg", "quadrupole_coupling_size_MHz": 2.95, "highest_NQR_line_MHz": 0.814}, "Ru1": {"Vzz_1e21_V_per_m2": -5.3, "asymmetry": 0.89, "isotope": "101Ru", "quadrupole_coupling_size_MHz": 59.0, "highest_NQR_line_MHz": 15.9}, "Ru2": {"Vzz_1e21_V_per_m2": 5.38, "asymmetry": 0.26, "isotope": "101Ru", "quadrupole_coupling_size_MHz": 59.9, "highest_NQR_line_MHz": 17.7}, "Si": {"Vzz_1e21_V_per_m2": 2.48, "asymmetry": 0.0}, "B": {"Vzz_1e21_V_per_m2": 0.23, "asymmetry": 0.67, "Vzz_axis": "at right angles to c", "isotope": "11B", "quadrupole_coupling_size_MHz": 0.223, "highest_NQR_line_MHz": 0.12}}}, "structure": {"cell": {"a": 9.24, "c": 2.913}, "sites": [["Mg", "4g", 0.1753, 0.6753, 0], ["Ru", "2c", 0, 0.5, 0.5], ["Ru", "8j", 0.0681, 0.2082, 0.5], ["Si", "2a", 0, 0, 0], ["B", "4g", 0.3735, 0.8735, 0]], "relaxed_in": "r²SCAN", "starting_structure": "a calculated one from the Alexandria database"}, "ground_state": {"method": "r²SCAN", "program": "dft", "energy_above_hull_meV_per_atom": 32, "magnetic_order": "antiferromagnetic", "kind_of_order_is_decided_in_this_method": false}, "notes_on_the_results": {"notes": ["At B, a coarser mesh of k-points changes the gradient by 6%.", "By Löwdin's projections, B's p orbital along the axis of Vzz holds 0.89 electrons, and the two across it 0.87 each on average. These counts move charge from anions to cations, so they compare only between sites with like neighbours, and to about 0.03 electron. In our tests an imbalance of under 0.2 electron followed the gradient poorly.", "At Mg, Ru1, Ru2 and Si, a coarser mesh of k-points may change the gradient by up to a quarter, or by 0.04 × 10²¹ V/m² where it is small.", "Where the asymmetry is near 1, Vzz's sign and axis say little.", "The remaining notes are on the crystal's structure and ground state.", "The magnetic order is undecided, since the lowest states are too close to rank with confidence. DFT often gives a metal weak moments that the real one lacks, so this one's may not be real."]}, "run_times": {"this_property": ["r²SCAN single point with electric field gradients, 2 runs (40 atoms, spin-polarised): 98 s (175 k-points) and 2.2 min (192 k-points) on 16 vCPUs (AMD EPYC).", "r²SCAN single point (40 atoms, 180 k-points, spin-polarised): 2.2 min on 16 vCPUs (AMD EPYC).", "Together these used 97 vCPU-minutes."]}}